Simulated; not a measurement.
{"formula": "Y5Cu2Au", "space_group": "I4/mcm", "property": "Mössbauer parameters", "of": {"nucleus": "197Au"}, "method": {"name": "r²SCAN", "program": "dft", "known_error": "Those of linear gold(I) were 11 to 38% too small, and those of square-planar gold(III) up to 1.9 mm/s off, most of all where the measured one is near zero. These runs use the DFT code's usual PAW data, as the ground state did."}, "notes": ["The hyperfine field rests on the calculated magnetic order, leaves out its orbital and dipolar parts, which can be as large, and isn't given as a value. It has hardly been tested at this nucleus, and may be several times off.", "Spin–orbit coupling is left out, which can move the gradients at and beside Au. In our tests it moved some heavy elements' by next to nothing, and Bi's in Bi₂Se₃ by over half.", "The gradients are those of the magnetic state, whose order, uneven filling of the orbitals or slight distortion can give a site a gradient or an asymmetry that the structure's symmetry forbids.", "The line was fitted to shifts from −1.47 to +2.45 mm/s, so one outside that range may be further off."], "caution": "The crystal's structure or ground state is in some doubt; see the notes after the results.", "values": {"sites": {"Au": {"isomer_shift_mm_per_s": null, "quadrupole_splitting_mm_per_s": -0.5, "Vzz_1e21_V_per_m2": -4.67, "asymmetry": 0, "Vzz_axis": "along c", "contact_hyperfine_field_T": null}}}, "structure": {"cell": {"a": 7.157, "c": 15.392}, "sites": [["Y", "4c", 0, 0, 0], ["Y", "16l", 0.1711, 0.6711, 0.1482], ["Cu", "8h", 0.3796, 0.8796, 0], ["Au", "4a", 0, 0, 0.25]], "relaxed_in": "r²SCAN", "starting_structure": "a calculated one from the Alexandria database"}, "ground_state": {"method": "r²SCAN", "program": "dft", "energy_above_hull_meV_per_atom": 48, "magnetic_order": "ferromagnetic", "kind_of_order_is_decided_in_this_method": false}, "notes_on_the_results": {"notes": ["The parameters are for atoms at rest. Velocities are for the γ ray of 77.3 keV. The splitting has the sign of eQVzz, for the ground level's tabulated quadrupole moment Q of +547 mb (Stone, IAEA, INDC(NDS)-0833, 2021).", "At Au the isomer shift comes out as +6.44 mm/s.", "At Au the calculation gives a contact hyperfine field of −20.0 T, counted as positive along the crystal's net spin moment.", "By Löwdin's projections in the DFT code, Au's d orbitals hold 9.54 electrons, and dxy + dx²−y² − (dxz + dyz)/2 − dz² is 0.00, with z along the axis of Vzz. These counts move charge from anions to cations, so they compare only between sites with like neighbours, and to about 0.03 electron. A positive imbalance makes Vzz more positive, but uneven p orbitals, which aren't counted, often outweigh it.", "The isomer shift is against a source in Pt, from the density at the nucleus by a straight line that is fitted to the measured shifts of 12 sites. It misses those by nearly a fifth of their range, so the shift isn't given as a value.", "The remaining notes are on the crystal's structure and ground state.", "The magnetic order is undecided, since the lowest states are too close to rank with confidence. DFT often gives a metal weak moments that the real one lacks, so this one's may not be real."]}, "run_times": {"this_property": ["r²SCAN single point with electric field gradients (16 atoms, 600 k-points, spin-polarised): 3.7 min on 16 vCPUs (Intel Xeon).", "r²SCAN single point with electric field gradients on a coarser k-mesh as a check (16 atoms, 245 k-points, spin-polarised): 6.4 min on 4 vCPUs (Intel Xeon).", "r²SCAN single point (16 atoms, 245 k-points, spin-polarised): 54 s on 16 vCPUs (AMD EPYC).", "Together these used 99 vCPU-minutes."]}}